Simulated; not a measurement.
{"material": "NiAl(110) on Si-ended W₅Si₃(110) (W₅Si₃ structure)", "family": "metal films on silicides and a germanide", "design": {"metal": "NiAl(110)", "substrate": "W5Si3(110):Si"}, "interface": "NiAl(110) on Si-ended W₅Si₃(110) (W₅Si₃ structure)", "metal_structure": "caesium chloride", "model": "A clean film on a clean face, at 0 K. It is strained to a common cell with at least six of its atoms to a layer, and never to a smaller one or a multiple of that, even where the two lattices match, so it usually meets the face at many different sites. The work of adhesion is the work to part them, or twice the metal's surface energy if that is less. The contact angle follows from it by the Young–Dupré equation.", "method": "r²SCAN+rVV10 with PAW at 450 eV, in the DFT code. The learned potential PET-MAD searched for the face's reconstruction and the film's placing, and DFT relaxed the lowest that it found, with the ceramic's lower half held and the film's outer layers rigid. There is no dipole correction. Each material's crystal and surface energy, and an insulator's band edges, were calculated once beforehand, and aren't among this design's timed runs.", "check_against_measurements": {"summary": "No measurement of wetting was found for these crystals, so the values are unchecked. On insulating oxides and halides, the same method's changes were 0.73 J/m² off, against 0.84 for predicting none.", "properties": {}}, "warnings": ["This face's ending names its highest atoms, or an ionic crystal's highest cation, which needn't make up its whole outer plane.", "The film is perfectly ordered, and none of its elements is let gather at a face. Its contact angle is only formal."], "work_of_adhesion_J_per_m2": 2.92, "work_to_part_J_per_m2": 2.92, "work_to_part_before_sides_relax_J_per_m2": 3.61, "work_to_part_by_PET_MAD_J_per_m2": 2.06, "given_back_as_sides_relax_J_per_m2": {"film": 0.61, "ceramic": 0.08}, "contact_angle_degrees": 62, "metal_surface_energy_J_per_m2": 2.0, "ceramic_surface_energy_mean_of_both_faces_J_per_m2": 2.75, "first_layer_above_highest_ceramic_atom_angstrom": 1.66, "first_layer_to_nearest_ceramic_atom": {"Al–W": {"least_angstrom": 2.96, "mean_angstrom": 3.22, "film_atoms": 6, "film_atoms_near_the_least": 4, "near_means_within_angstrom": 0.35}, "Al–Si": {"least_angstrom": 2.46, "mean_angstrom": 2.58, "film_atoms": 6, "film_atoms_near_the_least": 6, "near_means_within_angstrom": 0.35}, "Ni–W": {"least_angstrom": 2.77, "mean_angstrom": 3.06, "film_atoms": 6, "film_atoms_near_the_least": 4, "near_means_within_angstrom": 0.35}, "Ni–Si": {"least_angstrom": 2.26, "mean_angstrom": 2.3, "film_atoms": 6, "film_atoms_near_the_least": 6, "near_means_within_angstrom": 0.35}}, "in_the_top_angstrom_of_a_cell_of_the_bare_face": "3 Si", "area_angstrom2": 66.9, "film_principal_strains": [-0.0037, -0.03], "angle_as_laid_between_film_shortest_in_plane_bond_and_face_shortest_repeat_degrees": 0.0, "k_mesh": [5, 2, 1], "crystals": ["W₅Si₃ is indexed in I4/mcm, with a = 9.601 Å, c = 4.930 Å, as DFT relaxed it. It started from the Materials Project's entry mp-31219, which PET-MAD relaxed first.", "NiAl is indexed in Pm-3m, with a = 2.857 Å, as DFT relaxed it. It started from the Crystallography Open Database's entry 9008802, which PET-MAD relaxed first."], "structure_relaxed_by_PET_MAD": {"cell_angstrom": [[1.683, 4.634, 0.0], [-12.762, 4.634, 0.0], [0.0, 0.0, 31.504]], "elements": ["W", "W", "W", "W", "Si", "Si", "W", "W", "W", "W", "Si", "Si", "Si", "Si", "W", "W", "W", "W", "W", "W", "W", "W", "Si", "Si", "W", "W", "W", "W", "Si", "Si", "Si", "Si", "W", "W", "W", "W", "Si", "Si", "W", "W", "W", "W", "Si", "Si", "Si", "Si", "W", "W", "W", "W", "W", "W", "W", "W", "Si", "Si", "W", "W", "W", "W", "Si", "Si", "Si", "Si", "Al", "Al", "Al", "Al", "Al", "Al", "Ni", "Ni", "Ni", "Ni", "Ni", "Ni", "Al", "Al", "Al", "Al", "Al", "Al", "Ni", "Ni", "Ni", "Ni", "Ni", "Ni", "Al", "Al", "Al", "Al", "Al", "Al", "Ni", "Ni", "Ni", "Ni", "Ni", "Ni", "Al", "Al", "Al", "Al", "Al", "Al", "Ni", "Ni", "Ni", "Ni", "Ni", "Ni"], "positions_angstrom": [[-3.563, 3.916, 5.769], [-9.102, 8.55, 5.769], [-1.138, 3.035, 5.77], [-6.678, 7.67, 5.77], [-1.508, 5.792, 5.5], [-8.73, 5.792, 5.5], [0.759, 4.969, 6.568], [-6.464, 4.969, 6.568], [-3.773, 6.614, 6.569], [-10.995, 6.614, 6.569], [-4.51, 4.259, 7.984], [-10.05, 8.893, 7.984], [-0.186, 2.692, 7.984], [-7.409, 2.692, 7.984], [-2.771, 2.309, 7.965], [-8.311, 6.944, 7.965], [-1.925, 4.643, 7.967], [-9.147, 4.643, 7.967], [-3.745, 6.605, 9.3], [-10.968, 6.605, 9.3], [-0.952, 0.346, 9.299], [-6.492, 4.98, 9.299], [-3.19, 1.16, 10.248], [-8.729, 5.794, 10.248], [-1.062, 3.008, 10.334], [-8.284, 3.008, 10.334], [-3.636, 3.943, 10.335], [-9.176, 8.577, 10.335], [1.262, 3.476, 11.352], [-5.96, 3.476, 11.352], [0.421, 1.159, 11.352], [-5.119, 5.793, 11.352], [-2.787, 6.255, 12.368], [-10.01, 6.261, 12.375], [-1.908, 0.69, 12.376], [-7.448, 5.331, 12.37], [-2.351, 3.469, 12.482], [-9.573, 3.476, 12.484], [-0.096, 2.66, 13.379], [-5.636, 7.295, 13.377], [-4.601, 4.294, 13.381], [-11.824, 4.295, 13.383], [-3.651, 6.556, 14.766], [-10.876, 6.578, 14.778], [0.639, 5.008, 14.779], [-6.587, 5.026, 14.767], [-1.932, 4.622, 14.791], [-9.157, 4.641, 14.785], [-2.764, 2.311, 14.787], [-8.306, 6.964, 14.798], [-4.553, 4.238, 16.072], [-10.073, 8.914, 16.105], [-0.163, 2.675, 16.104], [-5.685, 7.348, 16.074], [-2.346, 3.504, 17.276], [-7.89, 8.08, 17.279], [-1.954, 0.714, 17.169], [-7.474, 5.329, 17.167], [-2.765, 6.258, 17.165], [-9.969, 6.238, 17.17], [0.417, 1.16, 18.086], [-5.12, 5.792, 17.988], [-11.503, 8.111, 18.069], [-5.961, 3.476, 18.155], [-2.807, 2.24, 19.643], [-0.277, 3.006, 20.037], [-3.707, 6.156, 19.978], [-9.118, 4.72, 19.643], [-6.536, 5.439, 19.98], [-9.965, 8.59, 20.035], [-1.972, 4.569, 19.37], [-0.964, 0.568, 19.782], [-4.64, 3.85, 20.008], [-8.267, 7.024, 19.377], [-7.286, 3.113, 20.009], [-10.96, 6.392, 19.78], [-3.228, 4.264, 21.899], [-0.612, 5.005, 21.888], [-5.962, 3.479, 21.991], [-9.63, 6.588, 21.886], [-7.012, 7.328, 21.9], [-12.343, 5.796, 21.941], [-1.475, 2.657, 22.011], [-11.501, 8.113, 21.892], [-4.074, 1.966, 21.936], [-7.848, 4.994, 21.937], [-5.12, 5.797, 21.96], [-10.448, 4.302, 22.01], [-2.771, 2.32, 23.984], [-0.084, 3.093, 23.984], [-3.776, 6.182, 23.984], [-9.152, 4.638, 23.984], [-6.464, 5.41, 23.984], [-10.158, 8.5, 23.984], [-1.93, 4.638, 23.984], [-0.925, 0.776, 23.984], [-4.618, 3.865, 23.984], [-8.311, 6.955, 23.984], [-7.306, 3.093, 23.984], [-10.999, 6.182, 23.984], [-3.274, 4.251, 26.004], [-0.586, 5.024, 26.004], [-5.962, 3.479, 26.004], [-9.655, 6.568, 26.004], [-6.967, 7.341, 26.004], [-12.343, 5.796, 26.004], [-1.427, 2.706, 26.004], [-11.501, 8.113, 26.004], [-4.115, 1.934, 26.004], [-7.808, 5.024, 26.004], [-5.12, 5.796, 26.004], [-10.496, 4.251, 26.004]]}, "structure_relaxed_by_DFT": {"cell_angstrom": [[1.683, 4.634, 0.0], [-12.762, 4.634, 0.0], [0.0, 0.0, 31.504]], "elements": ["W", "W", "W", "W", "Si", "Si", "W", "W", "W", "W", "Si", "Si", "Si", "Si", "W", "W", "W", "W", "W", "W", "W", "W", "Si", "Si", "W", "W", "W", "W", "Si", "Si", "Si", "Si", "W", "W", "W", "W", "Si", "Si", "W", "W", "W", "W", "Si", "Si", "Si", "Si", "W", "W", "W", "W", "W", "W", "W", "W", "Si", "Si", "W", "W", "W", "W", "Si", "Si", "Si", "Si", "Al", "Al", "Al", "Al", "Al", "Al", "Ni", "Ni", "Ni", "Ni", "Ni", "Ni", "Al", "Al", "Al", "Al", "Al", "Al", "Ni", "Ni", "Ni", "Ni", "Ni", "Ni", "Al", "Al", "Al", "Al", "Al", "Al", "Ni", "Ni", "Ni", "Ni", "Ni", "Ni", "Al", "Al", "Al", "Al", "Al", "Al", "Ni", "Ni", "Ni", "Ni", "Ni", "Ni"], "positions_angstrom": [[-3.563, 3.916, 5.769], [-9.102, 8.55, 5.769], [-1.138, 3.035, 5.77], [-6.678, 7.67, 5.77], [-1.508, 5.792, 5.5], [-8.73, 5.792, 5.5], [0.759, 4.969, 6.568], [-6.464, 4.969, 6.568], [-3.773, 6.614, 6.569], [-10.995, 6.614, 6.569], [-4.51, 4.259, 7.984], [-10.05, 8.893, 7.984], [-0.186, 2.692, 7.984], [-7.409, 2.692, 7.984], [-2.771, 2.309, 7.965], [-8.311, 6.944, 7.965], [-1.925, 4.643, 7.967], [-9.147, 4.643, 7.967], [-3.745, 6.605, 9.3], [-10.968, 6.605, 9.3], [-0.952, 0.346, 9.299], [-6.492, 4.98, 9.299], [-3.19, 1.16, 10.248], [-8.729, 5.794, 10.248], [-1.062, 3.008, 10.334], [-8.284, 3.008, 10.334], [-3.636, 3.943, 10.335], [-9.176, 8.577, 10.335], [1.262, 3.476, 11.352], [-5.96, 3.476, 11.352], [0.421, 1.159, 11.352], [-5.119, 5.793, 11.352], [-2.79, 6.259, 12.366], [-10.013, 6.259, 12.37], [-1.908, 0.692, 12.37], [-7.448, 5.327, 12.366], [-2.347, 3.474, 12.479], [-9.573, 3.478, 12.479], [-0.099, 2.661, 13.367], [-5.644, 7.295, 13.36], [-4.594, 4.291, 13.36], [-11.821, 4.29, 13.366], [-3.653, 6.569, 14.746], [-10.881, 6.565, 14.76], [0.644, 5.021, 14.76], [-6.585, 5.018, 14.747], [-1.93, 4.63, 14.776], [-9.156, 4.63, 14.776], [-2.764, 2.321, 14.776], [-8.308, 6.956, 14.775], [-4.552, 4.252, 16.055], [-10.075, 8.901, 16.079], [-0.162, 2.686, 16.078], [-5.686, 7.333, 16.055], [-2.351, 3.495, 17.243], [-7.887, 8.092, 17.243], [-1.959, 0.694, 17.159], [-7.468, 5.339, 17.141], [-2.769, 6.247, 17.139], [-9.962, 6.258, 17.158], [0.421, 1.159, 18.039], [-5.118, 5.791, 17.991], [-11.499, 8.111, 18.046], [-5.961, 3.475, 18.099], [-2.798, 2.24, 19.636], [-0.288, 3.019, 20.005], [-3.681, 6.16, 19.951], [-9.124, 4.716, 19.636], [-6.557, 5.434, 19.951], [-9.951, 8.573, 20.006], [-1.966, 4.58, 19.285], [-0.949, 0.565, 19.737], [-4.637, 3.873, 19.924], [-8.274, 7.01, 19.287], [-7.284, 3.088, 19.925], [-10.973, 6.392, 19.736], [-3.218, 4.265, 21.828], [-0.61, 5.007, 21.827], [-5.96, 3.48, 21.918], [-9.629, 6.585, 21.827], [-7.02, 7.328, 21.828], [-12.342, 5.796, 21.878], [-1.47, 2.653, 21.982], [-11.501, 8.113, 21.852], [-4.074, 1.981, 21.917], [-7.848, 4.978, 21.916], [-5.119, 5.797, 21.92], [-10.452, 4.305, 21.983], [-2.77, 2.321, 23.931], [-0.082, 3.093, 23.931], [-3.775, 6.183, 23.931], [-9.151, 4.638, 23.931], [-6.463, 5.41, 23.931], [-10.156, 8.5, 23.931], [-1.929, 4.638, 23.931], [-0.924, 0.776, 23.931], [-4.617, 3.866, 23.931], [-8.31, 6.955, 23.931], [-7.305, 3.093, 23.931], [-10.998, 6.183, 23.931], [-3.273, 4.252, 25.951], [-0.585, 5.024, 25.951], [-5.961, 3.479, 25.951], [-9.654, 6.569, 25.951], [-6.966, 7.341, 25.951], [-12.342, 5.796, 25.951], [-1.426, 2.707, 25.951], [-11.5, 8.114, 25.951], [-4.114, 1.934, 25.951], [-7.807, 5.024, 25.951], [-5.119, 5.796, 25.951], [-10.495, 4.252, 25.951]]}, "run_times": ["search of a film's placings with PET-MAD (112 atoms): 128 s on 16 vCPUs (AMD EPYC).", "r²SCAN+rVV10 relaxation of a slab, 5 runs (48 to 112 atoms): 71 to 274 s each on 16 vCPUs (AMD EPYC, Intel Xeon)."]}